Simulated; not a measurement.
{"formula": "Li3OsCl8", "space_group": "C222", "property": "band gap", "method": {"name": "HSE06, without phonons or spin–orbit coupling", "program": "dft", "known_error": "In our one test on a magnet of a 4d or 5d metal HSE06's gap was about 2 eV wider than the measured one, and in 44 magnetic insulators of 3d metals it missed by 0.7 eV on average."}, "notes": ["Whether the gap is direct is judged in the zone of the magnetic cell, which is twice as large as the crystal's primitive cell and folds its bands.", "Spin–orbit coupling, which is left out, may change this gap.", "The remaining notes are on the crystal's structure and ground state.", "The magnetic orders were compared without spin–orbit coupling, which is strong on Os, and can change which is lowest.", "r²SCAN can choose the wrong magnetic order, or give one to a crystal that really has none."], "values": {"band_gap_eV": 1.48, "gap_type": "direct", "least_direct_gap_eV": 1.48, "band_gap_with_spin_orbit_eV": null}, "structure": {"cell": {"a": 7.433, "b": 9.917, "c": 7.502}, "sites": [["Li", "2a", 0, 0, 0], ["Li", "4k", 0.25, 0.25, 0.819], ["Os", "2d", 0, 0, 0.5], ["Cl", "4g", 0, 0.2392, 0], ["Cl", "4h", 0, 0.2309, 0.5], ["Cl", "8l", 0.2229, 0.0024, 0.7177]], "relaxed_in": "r²SCAN", "starting_structure": "a calculated one from the Alexandria database"}, "ground_state": {"method": "r²SCAN", "program": "dft", "energy_above_hull_meV_per_atom": 41, "band_gap_eV": 0.73, "band_gap_with_spin_orbit_eV": 0.62, "magnetic_order": "antiferromagnetic"}, "notes_on_the_results": {"notes": ["HSE06 with spin–orbit coupling isn't set up here for magnets. The change that the coupling makes in r²SCAN would leave a gap of 1.37 eV, but what it does to this partly filled shell there needn't hold in HSE06."]}, "run_times": {"this_property": ["HSE06 single point with band energies (24 atoms, 16 k-points, bands at 6 k-points, spin-polarised): 2.1 min on 16 vCPUs (Intel Xeon)."]}}